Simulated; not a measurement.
{"formula": "RbCu2I3", "space_group": "Cmcm", "property": "dielectric response", "method": {"name": "r²SCAN perturbation theory for the field, and r²SCAN+rVV10 finite displacements for the vibrations, at 0 K", "program": "dft", "known_error": "In our tests against measurements, in r²SCAN, electronic permittivities under 5, in transition metals' compounds, were typically 10% off (4 crystals), and static ones under 20 were 4% off (85, mostly measured at room temperature)."}, "notes": ["Our six compounds of Cu had electronic permittivities 15 to 38% too high.", "The indices and the reflectance, at normal incidence, hold well below the gap and above the vibrations, and the polarisability is by Clausius and Mossotti's relation. A single permittivity is a mean over directions, and the single index and the reflectance follow from the mean electronic permittivity. The principal indices are listed lowest first, and the birefringence is their spread.", "Tensors have x along a and y in the plane of a and b, and a Born tensor is that of the atom at its site's listed position, with a row for each direction of the field. An element's sites are numbered in the structure's order.", "The listed frequencies are harmonic, at Γ and transverse, with each degenerate set given once. Stability away from Γ wasn't calculated.", "The values leave out spin–orbit coupling.", "The remaining notes are on the crystal's structure and ground state.", "A real form can lie above another if it is made at high pressure or temperature. DFT can also misrank two forms, as r²SCAN puts rutile above anatase, and hcp Co above bcc.", "r²SCAN binds monovalent Cu in halides too weakly against divalent Cu and the metal, by 0.3 to 0.5 eV for each Cu atom in our tests against measurement. So it makes the real CuCl, CuBr and CuI unstable, and halides with less Cu too stable.", "r²SCAN+rVV10 puts Cu's and Ag's filled d levels too high, so such a compound's gap is typically 1 to 2 eV too narrow, and can close.", "With spin–orbit coupling a gap in r²SCAN+rVV10 is usually too narrow, so it needn't be nearer the real one than the gap without."], "caution": "The crystal's structure or ground state is in some doubt; see the notes after the results.", "structure": {"cell": {"a": 11.054, "b": 13.493, "c": 5.314}, "sites": [["Rb", "4c", 0, 0.1927, 0.25], ["Cu", "8e", 0.3377, 0, 0], ["I", "4c", 0, 0.612, 0.25], ["I", "8g", 0.2117, 0.8716, 0.25]], "relaxed_in": "r²SCAN+rVV10", "starting_structure": "a calculated one from the Materials Project"}, "values": {"static_permittivity": 7.96, "electronic_permittivity": 4.14, "ionic_permittivity": 3.82, "refractive_index": 2.03, "principal_refractive_indices": [2.02, 2.038, 2.043], "birefringence": 0.024, "reflectance_below_the_gap": 0.116, "electronic_polarisability_Å3_per_formula_unit": 24.2, "static_permittivity_tensor": [[7.03, 0, 0], [0, 9.98, 0], [0, 0, 6.86]], "electronic_permittivity_tensor": [[4.18, 0, 0], [0, 4.08, 0], [0, 0, 4.15]], "born_charges_e": [{"site": "Rb", "mean": 1.35, "tensor": [[1.44, 0, 0], [0, 1.32, 0], [0, 0, 1.3]]}, {"site": "Cu", "mean": 0.89, "tensor": [[1.0, 0, 0], [0, 0.83, -0.11], [0, -0.06, 0.83]]}, {"site": "I1", "mean": -0.99, "tensor": [[-1.07, 0, 0], [0, -0.98, 0], [0, 0, -0.93]]}, {"site": "I2", "mean": -1.07, "tensor": [[-1.18, -0.41, 0], [-0.4, -1.0, 0], [0, 0, -1.02]]}], "infrared_active_frequencies_cm-1": [27, 46, 46, 55, 64, 72, 79, 85, 125, 127, 134, 143, 177], "permittivity_that_each_adds": [1.48, 0.33, 0.11, 0.32, 0.61, 0.09, 0.0, 0.42, 0.1, 0.03, 0.07, 0.21, 0.07], "other_optical_frequencies_cm-1": [25, 35, 39, 49, 52, 56, 62, 63, 66, 67, 71, 77, 110, 112, 118, 125, 127, 133, 153, 178], "highest_polar_longitudinal_frequency_cm-1": 182}, "ground_state": {"method": "r²SCAN+rVV10", "program": "dft", "energy_above_hull_meV_per_atom": 11, "magnetic_order": "none"}, "notes_on_the_results": {"notes": ["Of the 3.82 that the ions add to the mean permittivity, 1.48 comes from the vibration at 27 cm⁻¹ (kinetic energy 65% I and 34% Rb), 0.61 from that at 64 cm⁻¹ (82% Rb and 17% I) and 0.42 from that at 85 cm⁻¹ (76% Rb and 21% I). The polar vibrations' mean frequency, weighted by what each adds and taken over inverse squares, is 38 cm⁻¹.", "The lowest optical vibration's kinetic energy is 86% I and 14% Cu, and the highest one's 65% Cu and 35% I.", "The structure's symmetry forbids piezoelectricity.", "The remaining notes are on the crystal's structure and ground state.", "Another structure of this formula, one from the Materials Project in space group Pnma, lies 6 meV per atom below the crystal."]}, "run_times": {"this_property": ["r²SCAN+rVV10 finite-difference Γ-point phonons with their ground state (12 atoms, 45 k-points): 59 s on 16 vCPUs (AMD EPYC).", "r²SCAN DFPT permittivity and Born charges with their ground state (12 atoms, 45 k-points, further k-points of its own for the field's response): 24 s on 16 vCPUs (AMD EPYC).", "Together these used 22 vCPU-minutes."]}}